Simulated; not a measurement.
{"material": "amorphous Al₀.₈Si₀.₂O₀.₃₆N₀.₈₃ on GaN", "family": "amorphous insulators on GaN and silicon carbide", "design": {"channel": "GaN", "host": "Al", "guest": "Si", "share": 0.2, "nitrogen": 0.7}, "what": "one cell of amorphous Al₀.₈Si₀.₂O₀.₃₆N₀.₈₃", "formula": "Al48N50O21Si12", "method": "Quenched from the melt with the learned potential PET-MAD, which also gave the vibrations, and relaxed with its cell in r²SCAN (our DFT code). The gap with vibrations is from one snapshot, so its difference from the gap at rest is noisy. A gap is at Γ. It passes over one filled level for every 20 anions, and up to as many empty ones that are spread over fewer than ten atoms. Our DFT code is version 0.2.0, and VASP is version 6.6.1, in our patched build r10. PET-MAD gives forces in two ways, as the gradient of its energy and by a quicker direct prediction, which needn't agree with it. This cell was quenched with the gradient, and the glasses in the method's own check against measurements with the direct forces. The optical permittivity is from r²SCAN in VASP.", "check_against_measurements": {"summary": "Barriers for holes were compared with 18 photoemission values from three groups, mostly of simple oxides on GaN. A change of insulator within one group's values was 0.63 eV off, against 1.03 eV for predicting no change, but among the metal oxides alone it was hardly better than predicting no change. Barriers for electrons failed the same check (1.6 eV off, no better than no change), and oxynitrides, the interface's own dipole and the other properties are unchecked.", "properties": {"barrier for holes": {"bar": "missed, with an error in a change of 0.63 eV, where 0.5 was allowed and predicting no change gives 1.03", "least_change_taken_as_resolved": "0.65 eV"}}, "failed": {"barrier for electrons": "an error in a change of 1.63 eV, against a bar of 0.50 and 1.60 for predicting no change"}}, "known_limit": "Against 12 measured cases on GaN and SiC, ten of this method's conduction edges were within about 0.8 eV, as often high as low. MgO's was about 3 eV too low, and that of an oxide of Al and Ti 1.5 eV too high. So a change in the barrier for electrons between insulators was no better than predicting none.", "caveats": ["By our own rule, a cell is partly crystallised if its cations' strongest Bragg peak is over half a perfect crystal's. Glassy ones have 0.15 to 0.4 of it, and some lie between.", "The hybrid's gaps of these glasses can miss those of real films by about 2 eV either way. Silica's is 9.9 eV against a measured 8.9 (Afanas'ev and Stesmans, 2000), and MgO's barriers on GaN are 2.3 eV for holes and 0.1 for electrons, against a measured 1.2 and 2.8 (Supardan and colleagues, 2019)."], "quench_ps": 13.8, "partly_crystallised": false, "density_g_cm3": 3.093, "optical_permittivity_zz": 3.824, "gap_ev": {"r2scan": 3.51, "hse06": 4.313, "dielectric_dependent_pbe0": 5.145, "dielectric_dependent_pbe0_with_vibrations": 4.782}, "cations": {"Al": {"anions_around": 4.25, "median_bond_angstrom": 1.887}, "Si": {"anions_around": 4.0, "median_bond_angstrom": 1.719}}, "largest_force_left_ev_angstrom": 0.024, "structure_from_learned_potential": {"lattice_angstrom": [[11.279, 0.0, 0.0], [0.0, 11.279, 0.0], [0.0, 0.0, 11.279]], "sites_fractional": [["O", 0.5679, 0.8871, 0.7292], ["Al", 0.9261, 0.2104, 0.0717], ["Al", 0.4515, 0.8442, 0.2696], ["Si", 0.752, 0.0315, 0.0593], ["N", 0.3301, 0.4211, 0.8631], ["N", 0.9372, 0.3562, 0.9913], ["N", 0.8139, 0.3627, 0.434], ["N", 0.3337, 0.8088, 0.5858], ["Al", 0.7958, 0.0312, 0.8347], ["N", 0.1069, 0.822, 0.4494], ["Al", 0.963, 0.3176, 0.3646], ["N", 0.7095, 0.3515, 0.164], ["N", 0.5568, 0.4218, 0.3709], ["Al", 0.6381, 0.6316, 0.5954], ["N", 0.2992, 0.9844, 0.7344], ["N", 0.0384, 0.9952, 0.6211], ["Si", 0.2523, 0.8748, 0.4736], ["Si", 0.2046, 0.3594, 0.238], ["Al", 0.8272, 0.1088, 0.3043], ["O", 0.7424, 0.5057, 0.605], ["O", 0.952, 0.5502, 0.7596], ["O", 0.2335, 0.1806, 0.8904], ["Al", 0.5061, 0.4082, 0.5269], ["O", 0.5133, 0.4683, 0.0761], ["O", 0.899, 0.7198, 0.8995], ["Al", 0.1233, 0.7472, 0.9591], ["N", 0.7459, 0.5323, 0.9637], ["N", 0.4345, 0.8545, 0.1075], ["Al", 0.6373, 0.7935, 0.8433], ["Al", 0.6044, 0.8488, 0.0883], ["Al", 0.1937, 0.1912, 0.0463], ["Al", 0.0152, 0.8692, 0.7196], ["N", 0.7063, 0.6807, 0.7416], ["Si", 0.3442, 0.9502, 0.0389], ["Al", 0.8685, 0.6802, 0.748], ["N", 0.921, 0.0828, 0.437], ["Al", 0.7106, 0.801, 0.3761], ["Al", 0.5427, 0.5839, 0.379], ["N", 0.5773, 0.2735, 0.9581], ["Al", 0.4774, 0.3479, 0.8496], ["O", 0.3376, 0.6143, 0.0725], ["N", 0.4806, 0.5726, 0.5659], ["Al", 0.6872, 0.3251, 0.3265], ["Al", 0.3253, 0.6372, 0.5623], ["Al", 0.2716, 0.4859, 0.0004], ["N", 0.131, 0.5733, 0.9525], ["N", 0.1913, 0.3571, 0.0817], ["Si", 0.5545, 0.1197, 0.2216], ["N", 0.4154, 0.0348, 0.9365], ["Al", 0.8097, 0.5287, 0.4543], ["O", 0.2705, 0.8406, 0.9573], ["O", 0.2255, 0.5878, 0.4602], ["N", 0.1486, 0.6753, 0.2325], ["Al", 0.8153, 0.4334, 0.0778], ["N", 0.5132, 0.0636, 0.5789], ["Al", 0.6554, 0.9767, 0.6243], ["Al", 0.913, 0.8669, 0.21], ["Al", 0.0493, 0.4594, 0.0517], ["Al", 0.8448, 0.6453, 0.0282], ["Al", 0.1164, 0.5709, 0.7825], ["N", 0.4153, 0.2151, 0.7561], ["Al", 0.7074, 0.5066, 0.7957], ["O", 0.3819, 0.7066, 0.8289], ["O", 0.8283, 0.7768, 0.1087], ["N", 0.6069, 0.0468, 0.0954], ["O", 0.9108, 0.2311, 0.239], ["N", 0.1933, 0.2127, 0.6459], ["O", 0.7977, 0.038, 0.664], ["N", 0.6655, 0.1511, 0.3315], ["Al", 0.5748, 0.0386, 0.4245], ["Al", 0.4339, 0.932, 0.6456], ["N", 0.041, 0.8648, 0.0437], ["N", 0.0535, 0.121, 0.0661], ["Si", 0.4804, 0.2093, 0.6139], ["N", 0.3932, 0.2856, 0.5037], ["Al", 0.3074, 0.6066, 0.2369], ["N", 0.9629, 0.5885, 0.4256], ["O", 0.6188, 0.8244, 0.2463], ["N", 0.7876, 0.3562, 0.7754], ["N", 0.0873, 0.38, 0.7604], ["N", 0.5718, 0.7241, 0.9769], ["N", 0.8346, 0.004, 0.179], ["N", 0.2954, 0.8612, 0.3277], ["N", 0.2513, 0.0337, 0.1239], ["O", 0.9361, 0.2181, 0.6419], ["Al", 0.4045, 0.7338, 0.993], ["N", 0.6591, 0.9109, 0.479], ["Al", 0.7536, 0.3434, 0.6071], ["N", 0.5456, 0.4973, 0.8205], ["Al", 0.5549, 0.1085, 0.9491], ["Al", 0.896, 0.8607, 0.9664], ["Si", 0.5725, 0.3389, 0.1008], ["N", 0.7319, 0.9139, 0.948], ["N", 0.3167, 0.4506, 0.2728], ["Al", 0.5864, 0.561, 0.976], ["N", 0.2244, 0.0321, 0.4669], ["N", 0.0664, 0.9335, 0.2591], ["O", 0.9251, 0.7679, 0.6289], ["O", 0.6525, 0.1075, 0.8171], ["N", 0.8125, 0.141, 0.9692], ["Si", 0.0654, 0.2936, 0.6369], ["Al", 0.4184, 0.3338, 0.319], ["Al", 0.1066, 0.4941, 0.4416], ["N", 0.6876, 0.6471, 0.4324], ["Al", 0.9655, 0.7437, 0.4746], ["N", 0.5979, 0.3028, 0.6134], ["Al", 0.72, 0.2471, 0.8763], ["Al", 0.0145, 0.5797, 0.2591], ["Al", 0.2371, 0.307, 0.7854], ["N", 0.4625, 0.0258, 0.3033], ["N", 0.0817, 0.3405, 0.4943], ["N", 0.9263, 0.5493, 0.1297], ["Al", 0.9378, 0.3995, 0.8301], ["Al", 0.0565, 0.9881, 0.4258], ["Si", 0.1548, 0.8082, 0.2965], ["N", 0.0721, 0.4249, 0.2848], ["Al", 0.1882, 0.0549, 0.6299], ["N", 0.4848, 0.2493, 0.189], ["Al", 0.2352, 0.245, 0.4781], ["Si", 0.3415, 0.1004, 0.8262], ["Si", 0.9187, 0.0819, 0.5868], ["N", 0.2457, 0.2256, 0.3086], ["Al", 0.2966, 0.0607, 0.2974], ["Al", 0.3953, 0.5539, 0.7767], ["O", 0.9257, 0.9397, 0.8288], ["O", 0.2573, 0.5733, 0.6929], ["Si", 0.0963, 0.9896, 0.1152], ["Al", 0.2718, 0.8146, 0.7747], ["O", 0.8714, 0.8094, 0.3565], ["O", 0.4401, 0.6759, 0.3031], ["N", 0.1192, 0.7612, 0.7881]]}, "structure_after_r2scan": {"lattice_angstrom": [[11.454, -0.102, 0.014], [-0.102, 11.273, 0.026], [0.014, 0.026, 11.097]], "sites_fractional": [["O", 0.5648, 0.8868, 0.7337], ["Al", 0.9276, 0.2092, 0.0706], ["Al", 0.4482, 0.8443, 0.2715], ["Si", 0.7512, 0.03, 0.06], ["N", 0.3329, 0.4203, 0.8651], ["N", 0.9359, 0.3547, 0.988], ["N", 0.8121, 0.364, 0.4365], ["N", 0.3332, 0.8081, 0.5856], ["Al", 0.7997, 0.0283, 0.8357], ["N", 0.1057, 0.8195, 0.4493], ["Al", 0.9615, 0.3205, 0.3654], ["N", 0.7092, 0.3497, 0.1634], ["N", 0.5572, 0.4236, 0.3679], ["Al", 0.6373, 0.6352, 0.5954], ["N", 0.2991, 0.9855, 0.7328], ["N", 0.0411, 0.9934, 0.6183], ["Si", 0.2502, 0.8718, 0.4725], ["Si", 0.2033, 0.3603, 0.2385], ["Al", 0.8256, 0.1119, 0.3071], ["O", 0.7376, 0.5091, 0.6062], ["O", 0.9531, 0.549, 0.755], ["O", 0.2337, 0.1794, 0.8914], ["Al", 0.5061, 0.4103, 0.5258], ["O", 0.5174, 0.4664, 0.0759], ["O", 0.9021, 0.7186, 0.8998], ["Al", 0.1256, 0.7458, 0.9563], ["N", 0.7458, 0.5334, 0.9631], ["N", 0.4328, 0.856, 0.107], ["Al", 0.6392, 0.7931, 0.8443], ["Al", 0.5979, 0.8533, 0.0888], ["Al", 0.1913, 0.1904, 0.0483], ["Al", 0.0178, 0.8677, 0.7213], ["N", 0.7081, 0.6832, 0.7418], ["Si", 0.3422, 0.9497, 0.0387], ["Al", 0.8685, 0.6778, 0.7488], ["N", 0.9241, 0.0837, 0.4369], ["Al", 0.7064, 0.8049, 0.3811], ["Al", 0.5415, 0.5857, 0.3792], ["N", 0.5805, 0.2719, 0.9545], ["Al", 0.4784, 0.3491, 0.85], ["O", 0.3383, 0.6128, 0.0733], ["N", 0.4816, 0.5756, 0.56], ["Al", 0.685, 0.3255, 0.3273], ["Al", 0.3273, 0.6365, 0.5597], ["Al", 0.2688, 0.4866, 0.0003], ["N", 0.1318, 0.5721, 0.9518], ["N", 0.1879, 0.3564, 0.0804], ["Si", 0.5542, 0.1186, 0.2219], ["N", 0.4141, 0.0377, 0.9376], ["Al", 0.8074, 0.5318, 0.4534], ["O", 0.2736, 0.8392, 0.9549], ["O", 0.2254, 0.5886, 0.4578], ["N", 0.148, 0.6732, 0.2284], ["Al", 0.8156, 0.4304, 0.0752], ["N", 0.5117, 0.0658, 0.5814], ["Al", 0.6521, 0.9846, 0.633], ["Al", 0.9067, 0.8718, 0.2219], ["Al", 0.0481, 0.4573, 0.05], ["Al", 0.8472, 0.6443, 0.0305], ["Al", 0.1174, 0.5698, 0.7799], ["N", 0.4137, 0.2176, 0.7562], ["Al", 0.7066, 0.5057, 0.7934], ["O", 0.3834, 0.7066, 0.8278], ["O", 0.8451, 0.7759, 0.1133], ["N", 0.6068, 0.0445, 0.094], ["O", 0.9082, 0.2346, 0.2388], ["N", 0.1949, 0.214, 0.6444], ["O", 0.8001, 0.0372, 0.6638], ["N", 0.6643, 0.15, 0.3331], ["Al", 0.5731, 0.0364, 0.4269], ["Al", 0.4344, 0.9314, 0.6463], ["N", 0.0512, 0.8689, 0.0297], ["N", 0.0524, 0.1206, 0.0692], ["Si", 0.478, 0.2111, 0.613], ["N", 0.3933, 0.2876, 0.5017], ["Al", 0.3054, 0.6073, 0.2397], ["N", 0.9615, 0.5888, 0.425], ["O", 0.616, 0.8269, 0.2484], ["N", 0.7878, 0.3558, 0.7714], ["N", 0.0897, 0.3807, 0.7625], ["N", 0.5706, 0.7255, 0.9797], ["N", 0.8305, 0.0052, 0.1827], ["N", 0.2917, 0.8573, 0.3246], ["N", 0.2493, 0.0329, 0.124], ["O", 0.9453, 0.2121, 0.6506], ["Al", 0.405, 0.7337, 0.9927], ["N", 0.6527, 0.911, 0.487], ["Al", 0.7475, 0.3478, 0.6044], ["N", 0.546, 0.4994, 0.8186], ["Al", 0.5543, 0.1075, 0.9462], ["Al", 0.9021, 0.8593, 0.969], ["Si", 0.5752, 0.3378, 0.0991], ["N", 0.7366, 0.9106, 0.9521], ["N", 0.3167, 0.4503, 0.2727], ["Al", 0.5884, 0.563, 0.9762], ["N", 0.2253, 0.028, 0.4644], ["N", 0.0623, 0.9286, 0.2567], ["O", 0.9261, 0.7679, 0.6308], ["O", 0.6545, 0.1013, 0.8141], ["N", 0.8124, 0.1405, 0.9684], ["Si", 0.0683, 0.2924, 0.6393], ["Al", 0.4187, 0.3352, 0.3166], ["Al", 0.1047, 0.4971, 0.4425], ["N", 0.6874, 0.6479, 0.4301], ["Al", 0.9641, 0.7438, 0.4765], ["N", 0.5953, 0.3044, 0.612], ["Al", 0.7214, 0.244, 0.8724], ["Al", 0.0145, 0.5791, 0.2566], ["Al", 0.2384, 0.3078, 0.7868], ["N", 0.4608, 0.0244, 0.3049], ["N", 0.0797, 0.3427, 0.4954], ["N", 0.9258, 0.5444, 0.1288], ["Al", 0.9376, 0.3987, 0.8254], ["Al", 0.057, 0.9864, 0.4268], ["Si", 0.1516, 0.8055, 0.2939], ["N", 0.0733, 0.4263, 0.2852], ["Al", 0.1902, 0.0552, 0.6274], ["N", 0.4865, 0.2475, 0.1883], ["Al", 0.2352, 0.2527, 0.4778], ["Si", 0.3404, 0.1016, 0.8262], ["Si", 0.9228, 0.0799, 0.5892], ["N", 0.2434, 0.2258, 0.3087], ["Al", 0.2963, 0.0615, 0.2991], ["Al", 0.3961, 0.554, 0.7786], ["O", 0.9266, 0.9397, 0.8281], ["O", 0.2607, 0.5711, 0.6927], ["Si", 0.0965, 0.9874, 0.1117], ["Al", 0.2736, 0.8125, 0.772], ["O", 0.8664, 0.8143, 0.3674], ["O", 0.4383, 0.6772, 0.3053], ["N", 0.1225, 0.758, 0.7831]]}, "run_times": ["r²SCAN and HSE06 on the channel's crystal in our DFT code (4 atoms): 11 s on 16 vCPUs (Intel Xeon).", "melt and quench of the insulator on the channel with PET-MAD, 10 runs (319 atoms): 849 to 1,634 s each on 16 vCPUs (AMD EPYC, Intel Xeon).", "r²SCAN relaxation of the stack in our DFT code, 10 runs (409 atoms): 295 to 2,031 s each on 16 vCPUs (AMD EPYC, Intel Xeon).", "melt, quench and vibrations of the glass with PET-MAD, on its energy's gradient, 6 runs (131 atoms): 5,900 to 5,985 s each on 4 vCPUs (AMD EPYC).", "r²SCAN relaxation of the glass in our DFT code, 6 runs (131 atoms): 82 to 400 s each on 16 vCPUs (AMD EPYC, Intel Xeon).", "levels of the glass in our DFT code, once with HSE06 and twice with dielectric-dependent PBE0, 6 runs (131 atoms): 157 to 368 s each on 16 vCPUs (AMD EPYC, Intel Xeon)."]}